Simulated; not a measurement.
{"material": "amorphous Sb₂₀Te₆₆Se₁₄", "nominal_atomic_percent": {"Sb": 20.0, "Se": 14.0, "Te": 66.0}, "how_its_cells_were_made": "A learned potential (a NEP) cooled 6 melts of about 100 atoms (starting temperature 1200 K) at 0.7 to 2.1 K/ps, under 0.3 GPa, and another, PET-MAD, annealed them. VASP, in r²SCAN+rVV10 without spin, then relaxed each glass's atoms and volume at 0 K. The melts were cooled under a load, which was chosen to bring six trial glasses near their measured densities. So fast a quench leaves more disorder than a real glass has, and the composition may really crystallise or unmix.", "cell": "Number 2 of 6. One cell's values scatter about the glass's.", "atoms_in_the_cell": {"Sb": 20, "Se": 14, "Te": 66}, "structure": {"method": "A learned potential's quench, last relaxed in r²SCAN+rVV10 by our DFT code.", "cubic_cell_side_angstrom": 15.138, "positions_angstrom": {"Sb": [[9.91, 14.23, 13.56], [13.5, 5.19, 10.24], [1.61, 4.49, 5.54], [7.0, 11.4, 13.38], [14.21, 6.3, 0.46], [8.95, 1.33, 1.82], [12.53, 2.94, 5.85], [3.17, 1.87, 13.14], [6.49, 0.42, 11.71], [9.39, 3.36, 11.41], [8.87, 5.37, 6.99], [5.2, 4.73, 5.38], [2.04, 11.81, 4.42], [3.71, 9.17, 13.09], [13.07, 2.2, 1.9], [4.66, 11.72, 1.29], [14.47, 14.71, 5.0], [13.56, 8.92, 11.9], [13.1, 10.62, 4.9], [10.99, 5.58, 3.27]], "Se": [[5.75, 8.82, 14.9], [14.92, 4.1, 14.31], [9.01, 12.5, 0.2], [0.11, 7.09, 11.06], [8.86, 1.01, 10.57], [3.77, 7.14, 11.44], [3.44, 2.71, 4.94], [12.33, 7.13, 14.1], [13.42, 4.4, 3.7], [3.4, 5.8, 6.96], [8.1, 13.15, 11.79], [1.14, 7.72, 14.76], [9.52, 4.06, 4.79], [14.92, 1.95, 6.19]], "Te": [[13.5, 10.35, 9.32], [0.25, 10.15, 15.1], [1.92, 14.1, 6.32], [11.69, 11.59, 13.06], [12.17, 12.53, 10.5], [8.92, 9.52, 12.27], [7.51, 13.75, 2.08], [12.67, 13.41, 7.05], [0.76, 0.2, 0.05], [2.33, 4.66, 14.31], [0.74, 10.85, 12.47], [11.66, 9.14, 1.12], [7.31, 10.9, 9.08], [11.8, 3.0, 12.96], [8.24, 0.53, 6.21], [1.13, 3.45, 10.78], [13.89, 8.18, 3.65], [6.78, 3.42, 7.34], [0.57, 1.11, 2.64], [7.36, 6.07, 10.11], [11.91, 14.61, 0.9], [11.6, 0.82, 8.06], [0.98, 8.34, 5.37], [2.82, 9.69, 2.23], [2.82, 0.31, 9.75], [4.89, 11.05, 11.35], [8.13, 1.37, 14.24], [11.72, 0.87, 4.03], [11.3, 7.1, 10.84], [11.34, 7.69, 6.26], [2.84, 2.9, 8.67], [3.36, 13.72, 2.82], [4.41, 14.14, 13.46], [5.33, 3.09, 11.81], [14.61, 12.2, 3.09], [10.27, 8.61, 8.74], [0.37, 12.32, 8.05], [8.94, 13.0, 5.61], [4.82, 8.63, 3.94], [6.19, 11.51, 6.57], [6.47, 10.91, 3.33], [3.83, 9.85, 6.65], [7.71, 7.04, 12.63], [4.8, 0.91, 0.26], [10.84, 11.0, 3.26], [14.11, 1.64, 9.39], [10.77, 3.7, 8.97], [9.62, 12.4, 8.24], [13.07, 0.85, 11.84], [7.25, 5.08, 0.69], [0.54, 7.98, 8.23], [8.95, 8.72, 0.66], [6.07, 0.22, 4.47], [2.28, 10.45, 9.1], [13.83, 5.79, 7.51], [6.93, 7.45, 6.31], [10.4, 3.94, 1.03], [5.2, 7.64, 9.38], [6.54, 2.53, 2.84], [3.1, 3.86, 1.74], [8.13, 6.96, 2.64], [13.88, 13.44, 14.44], [2.02, 6.04, 3.16], [4.8, 6.45, 0.53], [5.33, 14.6, 9.25], [9.1, 9.07, 5.03]]}}, "density": {"method": "The volume that VASP's r²SCAN+rVV10 gave after the learned potential's quench.", "known_error": "It was about 4% under the measured density in 32 chalcogenide glasses and films.", "g_per_cm3": 5.73}, "thermal_conductivity": {"method": "Calculated by the harmonic theory of Allen and Feldman, in r²SCAN+rVV10 without spin, by our plane-wave PAW DFT code. That relaxed the cell's atoms again at its volume, to 0.003 eV/Å, and found its force constants by perturbation theory, at 300 eV and Γ. They were interpolated to 4×4×4 wavevectors. The long-ranged forces of the Born charges are left out in this cell, where the filled and empty levels at that k-point, which may be a defect's, lie within 0.5 eV, and the levels there are smeared by 0.05 eV. A mode's diffusivity sums its couplings to the others by the heat flux, and we gave that sum's delta function a Gaussian's standard deviation of 0.26 meV, which is four spacings of the lower half of the modes. The modes have Bose–Einstein statistics, and the structure is frozen at every temperature. Anharmonicity, the long free paths of sound waves, any electrons' heat and a film's interfaces are left out.", "known_error": "It usually reads low, and it failed its check on changes. For about 35 chalcogenide glasses and films at room temperature, it gave a median of about 0.75 of the measured value, and 0.6 to 1.15 for eight in ten. Most bulk selenides read about 0.7, as did Ge₂Sb₂Te₅, the best-measured film, while one laboratory's films and two Te-rich glasses mostly read high. It followed the changes among bulk Ge–Ga–Se glasses, but among like tellurides it did worse than assuming none. Other temperatures are unchecked, and many such glasses soften or crystallise below 600 K.", "cautions": ["Some of these results are doubtful; see the notes after them."], "at_300_k_w_per_m_k": 0.15, "along_x_y_and_z_at_300_k_w_per_m_k": [0.162, 0.139, 0.15], "by_temperature_w_per_m_k": {"100 K": 0.142, "150 K": 0.147, "200 K": 0.149, "250 K": 0.15, "300 K": 0.15, "400 K": 0.151, "500 K": 0.151, "600 K": 0.151}, "notes_on_the_results": {"cautions": ["In this cell, some interpolated modes away from Γ are imaginary, and are left out."]}}, "notes_on_the_results": {"remarks": ["2 of the 6 melts showed Bragg peaks at first, and ended amorphous only when cooled again, faster."]}, "run_times": ["r²SCAN+rVV10 relaxation, perturbation theory and Allen–Feldman sums in our DFT code (100 atoms): 3,273 s on 16 vCPUs (AMD EPYC)."]}